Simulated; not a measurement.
{"formula": "La2IrPdGe4", "space_group": "Amm2", "property": "Bader charges", "method": {"name": "r²SCAN, with Bader's analysis of the density", "program": "our DFT code", "known_error": "In our tests on over 100 crystals, our DFT code's and VASP's mean charges of an element differed by 0.01 e in the median, and by about 0.3 e at most, in perchlorates, where our DFT code's match a calculation with all the electrons."}, "notes": ["Sites are numbered by element in the order of the structure's list, and are given only where an element's atoms differ by 0.05 e or more.", "A Bader charge is not an oxidation state: in a salt it's usually smaller, and in an alloy it also counts how the atoms share the space.", "Our own script averages the atoms' charges, and gives any maximum of the density on a bond between two like atoms of a non-metal or metalloid to those atoms.", "Electrons between the atoms, as in an electride, count as an atom's unless the density has a maximum there.", "The values leave out spin–orbit coupling."], "structure": {"cell": {"a": 4.412, "b": 4.406, "c": 17.276}, "sites": [["La", "2a", 0, 0, 0], ["La", "2b", 0.5, 0, 0.2179], ["Ir", "2a", 0, 0, 0.7905], ["Pd", "2b", 0.5, 0, 0.431], ["Ge", "2a", 0, 0, 0.3594], ["Ge", "2a", 0, 0, 0.6505], ["Ge", "2b", 0.5, 0, 0.5739], ["Ge", "2b", 0.5, 0, 0.858]], "relaxed_in": "r²SCAN", "starting_structure": "a calculated one from the Open Quantum Materials Database"}, "values": {"mean_charges_e": {"La": 1.57, "Ir": -1.25, "Pd": -0.86, "Ge": -0.26}, "charges_of_unlike_sites_e": {"Ge1": 0.1, "Ge2": -0.53, "Ge3": -0.7, "Ge4": 0.1}, "mean_basin_volumes_Å3": {"La": 22.2, "Ir": 22.9, "Pd": 20.3, "Ge": 20.1}}, "ground_state": {"method": "r²SCAN", "program": "our DFT code", "energy_above_hull_meV_per_atom": 2, "magnetic_order": "none"}, "run_times": {"this_property": ["Our DFT code, r²SCAN single point with Bader charges (8 atoms, 540 k-points): 61 s on 4 vCPUs (AMD EPYC)."]}}